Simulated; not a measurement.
{"material": "W(110) on B-ended ScB₂(11−21) (aluminium diboride structure)", "family": "metal films on borides", "design": {"metal": "W(110)", "substrate": "ScB2(11-21):B"}, "interface": "W(110) on B-ended ScB₂(11−21) (aluminium diboride structure)", "metal_structure": "bcc", "model": "A clean film on a clean face, at 0 K. It is strained to a common cell with at least six of its atoms to a layer, and never to a smaller one or a multiple of that, even where the two lattices match, so it usually meets the face at many different sites. The work of adhesion is the work to part them, or twice the metal's surface energy if that is less. The contact angle follows from it by the Young–Dupré equation.", "method": "r²SCAN+rVV10 with PAW at 450 eV, in the DFT code. The learned potential PET-MAD searched for the face's reconstruction and the film's placing, and DFT relaxed the lowest that it found, with the ceramic's lower half held and the film's outer layers rigid. There is no dipole correction. Each material's crystal and surface energy, and an insulator's band edges, were calculated once beforehand, and aren't among this design's timed runs.", "check_against_measurements": {"summary": "The work of adhesion was compared with published wetting, mostly read at second hand (Samsonov 1973, Passerone 2006 and 2007, and others). Nearly all is of liquid drops, whose works were divided by 0.78, the median ratio of the liquids' measured tensions to the calculated surface energies. On 18 pairs, changes were 1.21 J/m² off, against 1.36 for predicting none. All 18 were calculated to wet fully, though 13 were measured at over 90°, perhaps on oxidised faces. Each value is then twice the metal's surface energy, whatever the substrate. With one disputed pair, Cu on TiB₂, the method is no better than predicting no change. The height is unchecked. Those pairs are all on TiB₂, ZrB₂ and HfB₂, so the other borides are unchecked, as are films of Sb, Bi and compounds.", "properties": {"work of adhesion": {"bar": "missed, with an error in a change of 1.21 J/m² where at most 0.45 was allowed, and 55% of signs right where 80% were needed", "least_change_taken_as_resolved": "1.3 J/m²"}}}, "warnings": ["This face's ending names its highest atoms, or an ionic crystal's highest cation, which needn't make up its whole outer plane."], "work_of_adhesion_J_per_m2": 5.25, "work_to_part_J_per_m2": 5.25, "work_to_part_before_sides_relax_J_per_m2": 7.33, "work_to_part_by_PET_MAD_J_per_m2": 4.91, "given_back_as_sides_relax_J_per_m2": {"film": 1.11, "ceramic": 0.97}, "contact_angle_degrees": 70, "metal_surface_energy_J_per_m2": 3.91, "ceramic_surface_energy_mean_of_both_faces_J_per_m2": 3.21, "first_layer_above_highest_ceramic_atom_angstrom": 1.53, "first_layer_to_nearest_ceramic_atom": {"W–B": {"least_angstrom": 2.15, "mean_angstrom": 2.29, "film_atoms": 6, "film_atoms_near_the_least": 6, "near_means_within_angstrom": 0.35}, "W–Sc": {"least_angstrom": 2.76, "mean_angstrom": 2.97, "film_atoms": 6, "film_atoms_near_the_least": 4, "near_means_within_angstrom": 0.35}}, "in_the_top_angstrom_of_a_cell_of_the_bare_face": "2 B and 1 Sc", "area_angstrom2": 41.9, "film_principal_strains": [-0.0051, -0.0069], "angle_as_laid_between_film_shortest_in_plane_bond_and_face_shortest_repeat_degrees": 15.8, "k_mesh": [5, 3, 1], "crystals": ["ScB₂ is indexed in P6/mmm, with a = 3.139 Å, c = 3.518 Å, as DFT relaxed it. It started from the Crystallography Open Database's entry 1510831, which PET-MAD relaxed first."], "structure_relaxed_by_PET_MAD": {"cell_angstrom": [[3.136, 4.443, 0.0], [-6.294, 4.443, 0.0], [0.0, 0.0, 27.242]], "elements": ["B", "B", "B", "B", "Sc", "Sc", "B", "B", "B", "B", "Sc", "Sc", "B", "B", "B", "B", "Sc", "Sc", "B", "B", "B", "B", "Sc", "Sc", "B", "B", "B", "B", "Sc", "Sc", "B", "B", "B", "B", "Sc", "Sc", "W", "W", "W", "W", "W", "W", "W", "W", "W", "W", "W", "W", "W", "W", "W", "W", "W", "W", "W", "W", "W", "W", "W", "W"], "positions_angstrom": [[-2.868, 4.194, 13.275], [1.939, 3.911, 13.325], [-1.871, 5.681, 13.344], [1.487, 2.113, 13.343], [-2.092, 8.23, 12.544], [-0.544, 3.662, 12.623], [-0.816, 6.112, 11.953], [0.8, 1.727, 11.775], [-2.932, 3.107, 11.94], [1.812, 3.146, 11.798], [1.566, 5.544, 11.342], [-3.155, 5.555, 11.224], [-1.831, 3.486, 10.505], [-3.404, 7.951, 10.454], [-0.783, 4.987, 10.516], [-5.501, 5.013, 10.483], [-4.195, 2.953, 9.773], [0.504, 2.979, 9.742], [0.244, 5.374, 9.064], [-4.471, 5.374, 9.064], [-1.846, 2.412, 9.064], [-3.426, 6.855, 9.064], [-0.516, 0.364, 8.363], [-2.096, 4.807, 8.363], [-2.374, 7.225, 7.606], [-0.794, 2.782, 7.606], [-4.467, 4.26, 7.607], [0.248, 4.26, 7.607], [-3.152, 2.225, 6.86], [1.563, 2.225, 6.86], [1.367, 4.654, 6.289], [-3.348, 4.654, 6.289], [-0.79, 1.596, 6.289], [-2.37, 6.038, 6.289], [-5.724, 4.04, 5.5], [-1.009, 4.04, 5.5], [0.032, 6.545, 14.23], [1.536, 8.753, 15.153], [-1.105, 9.379, 15.02], [-3.731, 10.104, 14.739], [-2.736, 7.159, 15.036], [-2.252, 12.343, 15.166], [0.43, 5.019, 17.268], [1.978, 7.163, 17.272], [-0.628, 7.885, 17.226], [-3.251, 8.683, 17.235], [0.921, 10.153, 17.303], [-1.696, 10.869, 17.299], [-0.111, 6.444, 19.507], [1.457, 8.666, 19.507], [-1.164, 9.406, 19.507], [-3.785, 10.146, 19.507], [-2.732, 7.185, 19.507], [-2.217, 12.368, 19.507], [0.416, 4.963, 21.742], [1.983, 7.185, 21.742], [-0.637, 7.925, 21.742], [-3.258, 8.666, 21.742], [0.93, 10.146, 21.742], [-1.69, 10.887, 21.742]]}, "structure_relaxed_by_DFT": {"cell_angstrom": [[3.136, 4.443, 0.0], [-6.294, 4.443, 0.0], [0.0, 0.0, 27.242]], "elements": ["B", "B", "B", "B", "Sc", "Sc", "B", "B", "B", "B", "Sc", "Sc", "B", "B", "B", "B", "Sc", "Sc", "B", "B", "B", "B", "Sc", "Sc", "B", "B", "B", "B", "Sc", "Sc", "B", "B", "B", "B", "Sc", "Sc", "W", "W", "W", "W", "W", "W", "W", "W", "W", "W", "W", "W", "W", "W", "W", "W", "W", "W", "W", "W", "W", "W", "W", "W"], "positions_angstrom": [[-2.856, 4.169, 13.275], [1.914, 3.958, 13.304], [-1.853, 5.676, 13.342], [1.446, 2.168, 13.345], [-2.091, 8.226, 12.546], [-0.554, 3.669, 12.612], [-0.823, 6.115, 11.948], [0.784, 1.736, 11.779], [-2.928, 3.113, 11.928], [1.807, 3.174, 11.8], [1.562, 5.548, 11.311], [-3.173, 5.571, 11.237], [-1.844, 3.496, 10.489], [-3.4, 7.956, 10.456], [-0.796, 4.994, 10.503], [-5.504, 5.007, 10.482], [-4.199, 2.953, 9.771], [0.506, 2.978, 9.744], [0.244, 5.374, 9.064], [-4.471, 5.374, 9.064], [-1.846, 2.412, 9.064], [-3.426, 6.855, 9.064], [-0.516, 0.364, 8.363], [-2.096, 4.807, 8.363], [-2.374, 7.225, 7.606], [-0.794, 2.782, 7.606], [-4.467, 4.26, 7.607], [0.248, 4.26, 7.607], [-3.152, 2.225, 6.86], [1.563, 2.225, 6.86], [1.367, 4.654, 6.289], [-3.348, 4.654, 6.289], [-0.79, 1.596, 6.289], [-2.37, 6.038, 6.289], [-5.724, 4.04, 5.5], [-1.009, 4.04, 5.5], [0.046, 6.535, 14.258], [1.555, 8.739, 15.138], [-1.079, 9.408, 14.98], [-3.698, 10.11, 14.709], [-2.695, 7.16, 15.016], [-2.226, 12.35, 15.154], [0.461, 5.015, 17.226], [2.008, 7.161, 17.212], [-0.594, 7.903, 17.183], [-3.218, 8.69, 17.19], [0.969, 10.168, 17.239], [-1.667, 10.873, 17.254], [-0.075, 6.448, 19.464], [1.493, 8.669, 19.464], [-1.128, 9.41, 19.464], [-3.749, 10.15, 19.464], [-2.696, 7.188, 19.464], [-2.181, 12.371, 19.464], [0.452, 4.967, 21.7], [2.019, 7.188, 21.7], [-0.601, 7.929, 21.7], [-3.222, 8.669, 21.7], [0.966, 10.15, 21.7], [-1.654, 10.89, 21.7]]}, "notes_on_the_results": {"warnings": ["The ceramic's top, from which the height is taken, is at its highest B, and 0.25 Å above the bare face's. Of the atoms in its outer 1 Å, 4 of 4 B have risen by 0.18 to 0.25 Å and 2 of 2 Sc have sunk by 0.16 to 0.23 Å.", "Relaxed from where they part, the two sides would give 5.46 J/m². The work to part is less, since a side lies lower when it's relaxed as it was first made."]}, "run_times": ["search of a film's placings with PET-MAD (60 atoms): 71 s on 16 vCPUs (AMD EPYC).", "r²SCAN+rVV10 relaxation of a slab, 5 runs (24 to 60 atoms): 43 to 182 s each on 16 vCPUs (AMD EPYC, Intel Xeon)."]}